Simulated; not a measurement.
{"formula": "Ca3Ge2As4", "space_group": "P2_1/c", "property": "point defect", "of": {"defect": "interstitial H"}, "method": {"name": "r²SCAN supercell at one k-point, searched from several starting structures in PBEsol, corrected for its size, and set against HSE06's band edges", "program": "VASP 6.6.1, with our DFT code for the band edges and the permittivity, and pydefect 0.10.1 for the correction", "known_error": "Hydrogen's levels were 0.07 eV from measured ones on average in eight semiconductors; formation energies were 0.5 eV off for Schottky and Frenkel pairs, nearly all in halides, and a like calculation of neutral oxygen vacancies was 0.8 eV off."}, "notes": ["Charges from +1 to −1 were calculated, in a supercell of 108 atoms whose images lie 12.1 Å apart. There, at one mean-value k-point, away from Γ, VASP relaxed 13 defect structures with PBEsol, and then, with r²SCAN, the best at each charge that the defect held. A relaxation stops, often at its first step in the second functional, once it is predicted to gain under 4 meV more in the first or 8 meV in the second, and that gain is counted. One that runs out of steps may have up to 50 meV left. The size correction (after Kumagai and Oba) uses a static permittivity of 16.3 to 17.7 by axis.", "H₂ is taken as no richer than at 1000 K and 1 bar, and all else is at 0 K.", "Only its likeliest places were calculated, so a lower one may have been missed. Only the nearest neighbours are listed, so longer bonds may be left out."], "caution": "Some of these results are doubtful; see the notes after them.", "values": {"host_band_gap_eV": 1.22, "stable_charges": [1, -1], "further_charges_may_be_stable": true, "transition_levels": [{"charges": "+1/-1", "above_valence_band_eV": 0.86, "below_conduction_band_eV": 0.36}], "formation_energy_with_fermi_level_at_valence_band_top_eV": {"+1": 0.77, "-1": 2.48}, "formation_energy_with_fermi_level_in_mid_gap_eV": 1.38, "growth_for_these_energies": {"favours_the_defect": "most", "chemical_potentials_from_elements_at_0_K_eV": {"H": -0.71}, "in_equilibrium_with": ["H₂ gas at 1000 K and 1 bar"]}}, "structure": {"cell": {"a": 7.311, "b": 17.932, "c": 7.271, "beta": 111.66}, "sites": [["Ca", "4e", 0.2176, 0.1833, 0.0127], ["Ca", "4e", 0.2556, 0.0583, 0.5115], ["Ca", "4e", 0.2627, 0.5616, 0.5022], ["Ge", "4e", 0.2096, 0.6271, 0.0311], ["Ge", "4e", 0.3185, 0.7409, 0.9205], ["As", "4e", 0.0027, 0.5595, 0.7453], ["As", "4e", 0.03, 0.6862, 0.2238], ["As", "4e", 0.4857, 0.1954, 0.7684], ["As", "4e", 0.4946, 0.0659, 0.2526]], "relaxed_in": "r²SCAN", "starting_structure": "a measured one from the Crystallography Open Database"}, "ground_state": {"method": "r²SCAN", "program": "our DFT code", "energy_above_hull_meV_per_atom": 0, "magnetic_order": "none"}, "notes_on_the_results": {"notes": ["Aligned by the mean electrostatic potential, HSE06's valence-band top lies 0.16 eV below r²SCAN's, and its conduction-band bottom 0.14 eV above r²SCAN's, whose gap is 0.92 eV with the supercell's settings. Unless it is said below, a deep level stays put while those edges move, so its depth changes by that edge's shift.", "The level (+1/−1) is where those two charges cross, but the charge 0 may be stable between them, since the search for a trapped electron found only one that has at most a quarter of its orbital on any one atom, and whose depth this method can't give. The charge of −1 may not be stable at all, since the state at a charge of 0 may lie lower.", "At a charge of +1, it has 1 As at 1.55 Å. At a charge of −1, it has 4 Ca at 2.30 to 2.46 Å and 2 As at 2.64 Å.", "These further numbers aren't settled. A state at a charge of 0 isn't counted, since a carrier might trap itself more deeply. If it is counted, then by r²SCAN's own states, at +1, 0 and −1, (+1/0) lies 0.03 eV inside the conduction band. A carrier in a wide orbital is counted from its band edge there, and moves with it from r²SCAN to HSE06. The energy of an electron in a wide orbital depends on the cell. At its one k-point, the perfect crystal's lowest empty level lies 0.23 eV above the conduction-band bottom. At a charge of 0 the search for a trapped electron found one that is bound by 0.11 eV, but only 19% of it lies on its leading atom. The distortion that traps the electron costs 0.26 eV, so that its light would peak at 0.85 eV.", "The remaining notes are on the crystal's structure and ground state.", "At its size, the gap in r²SCAN is typically 20 to 40% too narrow, by our tests, and can be under half the real one."]}, "run_times": {"this_property": ["Our DFT code, r²SCAN single point (36 atoms, 12 k-points): 30 s on 4 vCPUs (AMD EPYC).", "Our DFT code, HSE06 single point with band energies (36 atoms, 10 k-points, bands at 2 k-points): 5.3 min on 32 vCPUs (Intel Xeon).", "Our DFT code, r²SCAN single point with band energies (36 atoms, 24 k-points, bands at 4 k-points): 18 s on 16 vCPUs (AMD EPYC).", "Our DFT code, r²SCAN DFPT Γ-point phonons, permittivity and Born charges with their ground state (36 atoms, 24 k-points, 50-point k-mesh for the density and further k-points of its own for the field's response): 17 min on 16 vCPUs (Intel Xeon).", "pydefect, finite-size charge corrections, 16 runs: 2 to 4 s each on 4 vCPUs, summing to 41 s.", "Its runs, timed or not, include those on the perfect crystal, and any on an element, but not those behind its hull of competing phases."]}}